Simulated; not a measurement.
{"formula": "Ba2AlSbS5", "space_group": "Pnma", "property": "effective masses", "method": {"name": "r²SCAN+rVV10 without spin–orbit coupling or phonons, as the bare bands' conductivity masses, averaged over each edge's carriers at 300 K", "program": "The DFT code and BoltzTraP2 26.3.1", "known_error": "In our tests against HSE06 with spin–orbit coupling, r²SCAN's mean masses were 8% off for the electrons of 12 semiconductors and 13% off for the holes of nine, which were mostly too light."}, "notes": ["A carrier's mass is the harmonic mean over directions.", "The distance to the next band is the least at one k-point, among the states within 0.1 eV of the edge.", "Spin–orbit coupling on its heavy atoms can change the masses markedly.", "Spin–orbit coupling splits a degenerate valence top, and can make the holes' density-of-states mass lighter.", "Coordinates of k are in the reciprocal axes of the conventional cell.", "The remaining notes are on the crystal's structure and ground state.", "The gap in r²SCAN+rVV10 is typically 20 to 30% too narrow, by our tests."], "values": {"electron_mass_mₑ": 0.82, "electron_masses_by_direction_mₑ": {"along b": 0.61, "along c": 0.81, "along a": 1.3}, "electron_density_of_states_mass_mₑ": 1.3, "effective_density_of_conduction_states_at_300_K_per_cm3": 3.6e+19, "conduction_bottom_at": "near k = (0, 0, 0.22)", "distance_to_the_next_conduction_band_eV": 0.04, "hole_mass_mₑ": 1.9, "hole_masses_by_direction_mₑ": {"along b": 0.9, "along a": 2.6, "along c": 16}, "hole_density_of_states_mass_mₑ": 3.9, "effective_density_of_valence_states_at_300_K_per_cm3": 1.9e+20, "valence_top_at": "zone-boundary point k = (0, 0.5, 0.5)", "distance_to_the_next_valence_band_eV": 0.0}, "structure": {"cell": {"a": 12.155, "b": 8.886, "c": 8.959}, "sites": [["Ba", "8d", 0.1769, 0.0072, 0.12], ["Al", "4c", 0.4058, 0.25, 0.3255], ["Sb", "4c", 0.4772, 0.25, 0.975], ["S", "4c", 0.0063, 0.25, 0.9714], ["S", "4c", 0.228, 0.25, 0.3805], ["S", "4c", 0.2892, 0.25, 0.8805], ["S", "8d", 0.0545, 0.5525, 0.6744]], "relaxed_in": "r²SCAN+rVV10", "starting_structure": "a calculated one from the Open Quantum Materials Database"}, "ground_state": {"method": "r²SCAN+rVV10", "program": "dft", "energy_above_hull_meV_per_atom": 0, "magnetic_order": "none"}, "notes_on_the_results": {"notes": ["Two bands meet at the valence top, to within 5 meV."]}, "run_times": {"this_property": ["r²SCAN+rVV10 single point with band energies, 7 runs (36 atoms, 18 k-points): from 11 s (bands at 1 k-point) to 2.2 min (bands at 320 k-points) on 16 vCPUs (AMD EPYC), summing to 8.5 min.", "BoltzTraP2, band interpolation and Boltzmann transport (36 atoms, 8 bands, 526 irreducible k-points): 6 s on 4 vCPUs (AMD EPYC).", "Together these used 2.3 vCPU-hours."]}}